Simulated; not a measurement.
{"formula": "MgAl2O4", "space_group": "Fd-3m", "property": "the elastic constants, and the bulk, shear and Young's moduli, in HSE06", "method": {"name": "small strains in HSE06, starting from the crystal as relaxed in HSE06", "program": "dft", "run_in": "HSE06", "as_run": ["The DFT code strained the relaxed crystal in HSE06. Its stresses are corrected for a coarse k-mesh by runs of r²SCAN."], "in_general": "The crystal is relaxed in HSE06, with D3 dispersion if its ground state is in HSE06+D3 or has layers, chains or molecules, and strained slightly along each independent direction, in its magnetic order. Each cell's atoms are relaxed on a coarse k-mesh, and r²SCAN's change of stress on a fine one corrects for that, except in magnetic, correlated or nearly gapless insulators. The moduli are Hill's means at 0 K. The DFT code relaxes the crystal and each strained cell's atoms, and gives the stresses. Our own scripts combine them and fit the constants."}, "notes": ["The DFT code strained the relaxed crystal in HSE06. Its stresses are corrected for a coarse k-mesh by runs of r²SCAN."], "structure": {"origin_choice": 2, "cell": {"a": 8.077}, "sites": [["Mg", "8a", 0.125, 0.125, 0.125], ["Al", "16d", 0.5, 0.5, 0.5], ["O", "32e", 0.2636, 0.2636, 0.2636]], "relaxed_in": "HSE06", "starting_structure": "a measured one from the Crystallography Open Database"}, "values": {"bulk_modulus_in_HSE06_in_GPa": 202, "shear_modulus_in_HSE06_in_GPa": 107, "Young's_modulus_in_HSE06_in_GPa": 273}, "notes_on_the_results": {"notes": ["Elastic constants in GPa (atoms relaxed under strains of about 1%): C₁₁ = 284, C₁₂ = 161, C₄₄ = 155.", "A polycrystal, by Hill's mean: bulk modulus 202 GPa, shear modulus 107 GPa, Young's modulus 273 GPa, Poisson's ratio 0.28.", "Held at the hybrid's lattice and not its own, and with its atoms relaxed, r²SCAN gives a bulk modulus of 203 GPa and a shear modulus of 107 GPa."]}, "run_times": {"this_calculation": ["r²SCAN relaxation in a fixed cell for the elastic constants, 3 runs (14 atoms, 5×5×5 k-mesh): from 9 s (3 steps) to 49 s (4 steps) on 4 vCPUs (Intel Xeon), summing to 83 s.", "HSE06 relaxation in a fixed cell for the elastic constants, 2 runs (14 atoms, 3×3×3 k-mesh, 3 steps): 18 to 21 s each on 16 vCPUs (Intel Xeon).", "r²SCAN single point for the elastic constants, 4 runs (14 atoms): from 4 s (3×3×3 k-mesh) to 7 s (5×5×5 k-mesh) on 4 vCPUs (Intel Xeon), summing to 22 s.", "Together these used 17 vCPU-minutes."]}}